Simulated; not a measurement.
{"formula": "PaOSeCl", "space_group": "R3m", "property": "relaxed structure and formation energy", "method": {"name": "r²SCAN+rVV10", "program": "dft", "known_error": "On compounds of Pa to Cm in our tests, with or without rVV10, it missed over 50 measured formation enthalpies by 0.07 to 0.08 eV per atom and 147 volumes by 2.2% on average. Its competing phases and elements may have used any of our builds. Put on one zero, their energies agreed within 0.13 meV per atom in nine of ten, but about one magnetic run in fifty ended in another state."}, "notes": ["A learned potential took the relaxation's first steps, and DFT finished it. No distortion of lower symmetry was looked for, except any that an order of spins or orbitals brings, so the crystal may be unstable against one.", "The values with spin–orbit coupling rest on a further run, with no atom moved. All the others leave it out. With Pa to Cm we haven't tested the coupling's effect on the formation energy against measurement, and it can differ much between functionals and between programs.", "The hull is built from a list of measured and predicted phases of these elements, in the same method. Most of those were relaxed by a learned potential and then loosely by DFT, which in a few left the potential's cell as it was.", "In our tests the cohesive energies of Th to Cm missed by up to 1 eV per atom.", "Our list of phases has no other structure of this formula, so none was compared.", "Few compounds of Pa have been made, so a missing competing phase is likelier than usual.", "Protactinium has no stable isotope, so this crystal is radioactive.", "Where empty 5f levels set the gap, that in r²SCAN+rVV10 can be far narrower than a hybrid functional's, and we haven't tested it against measurement.", "With spin–orbit coupling a gap in r²SCAN+rVV10 is usually too narrow, so it needn't be nearer the real one than the gap without."], "structure": {"cell": {"a": 3.835, "c": 20.481}, "sites": [["Pa", "3a", 0, 0, 0], ["O", "3a", 0, 0, 0.3242], ["Se", "3a", 0, 0, 0.7564], ["Cl", "3a", 0, 0, 0.5693]], "relaxed_in": "r²SCAN+rVV10", "before_relaxation": {"source": "a calculated one from the Alexandria database", "space_group": "R3m", "cell": {"a": 3.86, "c": 22.491}, "sites": [["Pa", "3a", 0, 0, 0], ["O", "3a", 0, 0, 0.3252], ["Se", "3a", 0, 0, 0.7491], ["Cl", "3a", 0, 0, 0.5777]]}}, "values": {"formation_energy_eV_per_atom": -2.574, "energy_above_hull_meV_per_atom": 0, "cohesive_energy_eV_per_atom": 6.01, "band_gap_eV": 1.46, "gap_is_direct": false, "least_direct_gap_eV": 1.64, "density_g_per_cm3": 6.9, "volume_Å3_per_atom": 21.74, "magnetic_order": "none", "formation_energy_with_spin_orbit_eV_per_atom": -2.594, "band_gap_with_spin_orbit_eV": 1.14, "least_direct_gap_with_spin_orbit_eV": 1.34, "dimensions_of_bonding": 2, "is_polar": true, "nearest_neighbours_Å": {"Pa–O": 2.22, "O–Cl": 2.86, "Pa–Se": 2.88}, "neighbours": {"Pa": "3 O at 2.22 Å, 3 Se at 2.88 Å and 3 Cl at 2.98 Å", "O": "3 Pa at 2.22 Å", "Se": "3 Pa at 2.88 Å", "Cl": "3 O at 2.86 Å and 3 Pa at 2.98 Å"}, "shortest_distances_of_other_pairs_Å": {"Pa–Pa": 3.84}, "lowest_mixture_of_other_formulas": [{"formula": "Pa2O4Se", "space_group": "R-3m", "share_of_atoms": 0.438, "formation_energy_eV_per_atom": -3.467, "structure_is_from": "Alexandria"}, {"formula": "PaCl4", "space_group": "I4_1/amd", "share_of_atoms": 0.312, "formation_energy_eV_per_atom": -2.295, "structure_is_from": "the Materials Project"}, {"formula": "PaSe3", "space_group": "P2_1/m", "share_of_atoms": 0.25, "formation_energy_eV_per_atom": -1.356, "structure_is_by_analogy": true}], "energy_above_that_mixture_meV_per_atom": -1}, "notes_on_the_results": {"notes": ["Through its 3 O, 3 Se and 3 Cl, Pa shares faces with 6 Pa.", "The strongest bonds, judged by their lengths, form layers, and the shortest contact between those is Se–Cl at 3.73 Å.", "The formation energy is relative to tetragonal Pa, O₂ molecules, trigonal Se and Cl₂ molecules.", "No moments survive from a start with parallel spins.", "The band gap is indirect, from Γ to a point near k = (0.31, 0.35, 1). The least direct gap lies at a point near k = (0.08, 0.02, 0). Here k is in the reciprocal axes of the conventional cell."]}, "run_times": {"relaxation_and_ground_state": ["The learned potential PET-MAD, first guess at the structure, which DFT may not use (4 atoms): 12 s on 4 vCPUs (Intel Xeon).", "r²SCAN+rVV10 single point, 2 runs (4 atoms): 6 s (75 k-points) and 10 s (108 k-points, spin-polarised) on 4 vCPUs (Intel Xeon).", "r²SCAN+rVV10 relaxation, 2 runs (4 atoms): 18 s (500 k-points, 2 steps) and 20 s (108 k-points, 8 steps) on 4 vCPUs (Intel Xeon).", "r²SCAN+rVV10 single point with band energies, 2 runs (4 atoms, 108 k-points): 8 s (bands at 29 k-points) and 13 s (bands at 81 k-points) on 4 vCPUs (Intel Xeon).", "r²SCAN+rVV10+SOC single point with band energies (4 atoms, 75 k-points, bands at 11 k-points): 9 s on 4 vCPUs (Intel Xeon).", "r²SCAN+rVV10+SOC single point with band energies (4 atoms, 75 k-points, with a search for the band edges over many further k-points): 12 s on 16 vCPUs (Intel Xeon).", "Together these used 9.6 vCPU-minutes."]}}